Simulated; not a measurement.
{"formula": "Gd", "space_group": "P6_3/mmc", "property": "electric field gradients and quadrupole couplings", "method": {"name": "r²SCAN", "program": "dft", "known_error": "In our tests on 74 crystals, none a known magnet or with a U, 83 quadrupole couplings lay typically 10% from the measured ones, but small ones can be far off, and in four salts with nearly degenerate d orbitals Fe's Mössbauer splittings were mostly 1.6 to 3 times too large."}, "notes": ["The gradients are for atoms at rest. Vzz is the tensor's principal value of largest size. A coupling is the size of eQVzz/h, for the isotope's tabulated quadrupole moment Q (Stone, IAEA, INDC(NDS)-0833, 2021).", "Spin–orbit coupling is left out, which can move the gradients at and beside Gd. In our tests it moved some heavy elements' by next to nothing, and Bi's in Bi₂Se₃ by over half.", "The gradient at Gd is less sure than the known error says: in our tests on three metals, Gd's was 0.4 to 1.6 times the measured one.", "The gradients are those of the magnetic state, whose order, uneven filling of the orbitals or slight distortion can give a site a gradient or an asymmetry that the structure's symmetry forbids. Where it makes a site's atoms differ, the largest is given. An NQR line leaves out the hyperfine field of that order, which would split it.", "The remaining notes are on the crystal's structure and ground state.", "r²SCAN can choose the wrong magnetic order in a metal."], "values": {"sites": {"Gd": {"Vzz_1e21_V_per_m2": 1.52, "asymmetry": 0.0, "Vzz_axis": "along c", "isotope": "155Gd", "quadrupole_coupling_size_MHz": 46.8, "highest_NQR_line_MHz": 23.4}}}, "structure": {"cell": {"a": 3.639, "c": 5.908}, "sites": [["Gd", "2c", "1/3", "2/3", 0.25]], "relaxed_in": "r²SCAN", "starting_structure": "a measured one from the Crystallography Open Database"}, "measured": ["The measured quadrupole coupling of its Gd atoms is 108 MHz, for ¹⁵⁵Gd, at 4.2 K, by Mössbauer spectroscopy, on a polycrystal (quoted by Vianden, in a table of electric field gradients in metals)."], "ground_state": {"method": "r²SCAN", "program": "dft", "energy_above_hull_meV_per_atom": 0, "magnetic_order": "ferromagnetic"}, "run_times": {"this_property": ["r²SCAN single point with electric field gradients (2 atoms, 18,259 k-points, spin-polarised): 42 s on 16 vCPUs (AMD EPYC).", "r²SCAN single point with electric field gradients (2 atoms, 6,776 k-points, spin-polarised): 56 s on 4 vCPUs (AMD EPYC).", "Together these used 15 vCPU-minutes."]}}